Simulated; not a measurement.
{"title": "GeH₃* → GeH₂* + H*, at the two atoms of one dimer (Si–GeH₃ and Si–H) on Si(001)-2×1, with one P atom in the nearest like top site that isn't bonded to the site", "sort": "decomposition of an adsorbed fragment", "process": "epitaxy on Si from the vapour, or its doping, pretreatment or contamination", "equation": "GeH₃* → GeH₂* + H*", "surface": "Si(001)-2×1, with one P atom in the nearest like top site that isn't bonded to the site: rows of dimers, eight to a cell. It is clean but for the reacting site. The site is the two atoms of one dimer (Si and Si), of which the first bears GeH₃ and the second H. In the equation, * marks a group on the surface.", "series": [{"series": "decomposition of an adsorbed fragment, as a guest atom changes (reaction: GeH₃* → GeH₂* + H*; crystal: Si; face: (001)-2×1; cover of the other sites: none; other atom's group: H; at the two atoms of one dimer (Si–GeH₃ and Si–H))", "what_changes": "a guest atom", "here": "with one P atom in the nearest like top site that isn't bonded to the site"}, {"series": "decomposition of an adsorbed fragment, as the reaction changes (crystal: Si; face: (001)-2×1; cover of the other sites: none; site: the two atoms of one dimer; other atom's group: H; a guest atom: with one P atom in the nearest like top site that isn't bonded to the site)", "what_changes": "the reaction", "here": "GeH₃* → GeH₂* + H*, at the two atoms of one dimer (Si–GeH₃ and Si–H)"}], "method": {"slab": "The slab has 7 atomic layers, and was built at the bulk's r²SCAN+rVV10 lattice constants. Its lowest two layers are held, as is the underside's ending of H. The top's reconstruction and cover were chosen, and weren't tested against others. For this record DFT relaxed all but the 64 held atoms of the slab's 149 (GeSi₁₁₁PH₃₆), in a periodic cell of 15.37 by 15.37 Å at 90° (2.36 nm²) that is 25 Å high.", "dft": "Plane-wave PAW DFT in our DFT code, with a cutoff of 510 eV (around which the plane waves fade out), the single k-point (0.25, 0.25), Gaussian smearing of 0.02 eV and a dipole correction. Structures were converged on r²SCAN+rVV10's own forces, to 0.03 eV/Å unless a doubt says otherwise, by our optimiser, in which a learned potential only chooses the next point. Each energy is then a single point with a search for lower electronic states, magnetic ones included. The values in HSE06-D3(BJ), rev-vdW-DF2 and RPBE are such single points on r²SCAN+rVV10's structures, and not those methods' own minima or saddles. RPBE has no dispersion term, so can put a state that dispersion binds, as it does a large adsorbed molecule, far too high.", "search": "Paths were searched with the potential PET-MAD (PET-MAD-S 1.6, learned from r²SCAN without spin), with D3(BJ) added. From 13 choices of reacting atoms it relaxed 99 poses with the bonds half made, tried to climb from 19 of them to saddles, and drove the bonds from 10 other starts, and found 9 paths, repeats included. The choices were of these sorts: the group's H moves to a surface P atom that is two bonds from its site, and its Ge atom bonds to a surface Si atom that is bonded to its site; the group's H moves to a surface P atom that is two bonds from its site, and its Ge atom bonds to a surface Si atom that is two bonds from its site; the group's H moves to a surface P atom that is two bonds from its site, and its Ge atom bonds to a surface Si atom that is three or more bonds from its site; the group's H moves to a surface Si atom that is two bonds from its site, and its Ge atom bonds to a surface Si atom that is bonded to its site; the group's H moves to a surface Si atom that is two bonds from its site, and its Ge atom bonds to a surface P atom that is two bonds from its site; the group's H moves to a surface Si atom that is two bonds from its site, and its Ge atom bonds to a surface Si atom that is three or more bonds from its site; the group's H moves to a surface Si atom that is three or more bonds from its site, and its Ge atom bonds to a surface Si atom that is bonded to its site; the group's H moves to a surface Si atom that is three or more bonds from its site, and its Ge atom bonds to a surface P atom that is two bonds from its site; and 2 more. 5 of the lowest paths were then tried in DFT. The record gives one that runs downhill from the gas if there is one, and otherwise the lowest, preferring those without side reactions. Each saddle has a negative curvature in DFT, and was followed down on both sides. A lower path, or another reaction altogether, may exist.", "zero_point_terms": "They are harmonic, from the vibrations of 13 atoms at and around the reacting bonds, with all the others held. Each is for r²SCAN+rVV10's own states, and needn't suit a method whose value is between others.", "warnings": "The optimiser's points go through the program's interface for dynamics, which can warn of a trajectory's energy whenever the search jumps to an unrelated structure. A real change of electronic state at a given structure shows against its single point, and is then listed as a doubt."}, "known_errors": ["This sort of step missed our check against measurements. Against a barrier that we estimated from the measured lifetime of SiH₃ on Si(001) and an assumed prefactor, with zero-point terms added and the lowest of our mechanisms, r²SCAN+rVV10 was 0.34 eV too low (36% of its size). On the same structures the error was 0.34 eV (37%) in HSE06-D3(BJ), 0.53 eV (56%) in rev-vdW-DF2, 0.40 eV (43%) in RPBE.", "In 94 random steps of this kind, a second search with two to four times the tries found a path more than 0.1 eV lower, or one with no barrier, in 6, where barriers averaged 1.0 eV. Six slower ones hadn't ended, and neither search can find a mechanism that wasn't among its routes.", "On our structures, mostly of non-metals, VASP's single points repeated 133 of r²SCAN+rVV10's barriers to 0.008 eV on average (1% of their mean size), and 159 reaction energies to 0.012 eV (1%). A finer k-mesh moved such values by under 0.01 eV on average (under 1%), and by 0.17 eV at most.", "Energies are electronic ones, extrapolated to no smearing, with no zero-point, thermal or entropy terms and no spin–orbit coupling. They hold for this slab and coverage, and the slab's size wasn't varied for this case."], "doubts": ["Some of these results are doubtful; see the notes after them."], "reacting_bonds": {"site_and_mechanism": "the group's H moves to a surface Si atom that is three or more bonds from its site, and its Ge atom bonds to a surface P atom that is two bonds from its site", "bonds_to_form": ["H147–Si10", "Ge146–P7"], "bonds_to_break": ["Ge146–H147"]}, "outcome": "Two saddles were found on the path.", "values": [{"quantity": "barrier", "definition": "The energy of saddle 1 less that of the surface before the step. It's the path's largest rise from a minimum to a later saddle. The path itself starts 0.13 eV above the latter, and no barrier between those two was calculated.", "eV": {"r²SCAN+rVV10": 0.62, "HSE06-D3(BJ)": 0.75, "rev-vdW-DF2": 0.72, "RPBE": 0.83}, "agreement": "The slab's 3 methods with dispersion span 0.13 eV, or 21% of r²SCAN+rVV10's value.", "zero_point_term_to_add_eV": {"r²SCAN+rVV10": -0.1}}, {"quantity": "reverse barrier", "definition": "The energy of saddle 1 less that of the path's end. It's the largest such rise on the way back from the path's end.", "eV": {"r²SCAN+rVV10": 0.83, "HSE06-D3(BJ)": 0.96, "rev-vdW-DF2": 0.93, "RPBE": 0.87}, "agreement": "The slab's 3 methods with dispersion span 0.13 eV, or 16% of r²SCAN+rVV10's value.", "zero_point_term_to_add_eV": {"r²SCAN+rVV10": -0.11}}, {"quantity": "reaction energy", "definition": "The energy of the path's end less that of the surface before the step. It's negative where the step releases energy. The product is the minimum in which this path ends, and may not be the lowest.", "eV": {"r²SCAN+rVV10": -0.21, "HSE06-D3(BJ)": -0.21, "rev-vdW-DF2": -0.21, "RPBE": -0.03}, "agreement": "The slab's 3 methods with dispersion agree on the sign, and span 0.00 eV, or 0% of r²SCAN+rVV10's value.", "zero_point_term_to_add_eV": {"r²SCAN+rVV10": 0.01}}, {"quantity": "reaction energy to the lowest product found", "definition": "The same equation's energy, to the lowest product of a separate search over sites and conformers, which a learned potential proposed and DFT relaxed. No path to that product was calculated. This case's series take this value. Its route or site, before it relaxed: the group's H moves to a surface Si atom that is three or more bonds from its site, and its Ge atom bonds to a surface Si atom that is two bonds from its site. In it Si8 is bonded to H148, P7, Si24 and Si20; Si15 is bonded to Si27, Si16, Si31 and Ge146; Ge146 is bonded to H149, H147, Si11 and Si15; H148 is bonded to Si8.", "eV": {"r²SCAN+rVV10": -1.04, "HSE06-D3(BJ)": -0.97, "rev-vdW-DF2": -0.91, "RPBE": -0.84}, "agreement": "The slab's 3 methods with dispersion agree on the sign, and span 0.13 eV, or 12% of r²SCAN+rVV10's value. RPBE, without dispersion, has the same sign as r²SCAN+rVV10."}], "rate_constants": {"about": "log₁₀ of rates in s⁻¹ over one saddle at one site, by harmonic transition-state theory. Each takes its method's energies, and r²SCAN+rVV10's quantum vibrations of the atoms that the zero-point terms cover, with those under 50 cm⁻¹ raised to that. The spread is that of the methods with dispersion. It isn't the whole error, since tunnelling, other paths, anharmonic motion and the other atoms' entropy are left out. None is given where a barrier is too low for the theory, or from a molecule that the method binds by under 3kT. They haven't been checked against measurements, and aren't rates of growth or etching.", "tables": [{"of": "From the surface before the step over saddle 1.", "rates": [{"celsius": 400, "log10_per_second": {"r²SCAN+rVV10": 8.5, "HSE06-D3(BJ)": 7.5, "rev-vdW-DF2": 7.7, "RPBE": 6.8}, "spread_in_decades": 1.0}, {"celsius": 600, "log10_per_second": {"r²SCAN+rVV10": 9.4, "HSE06-D3(BJ)": 8.6, "rev-vdW-DF2": 8.8, "RPBE": 8.1}, "spread_in_decades": 0.8}, {"celsius": 800, "log10_per_second": {"r²SCAN+rVV10": 10.0, "HSE06-D3(BJ)": 9.4, "rev-vdW-DF2": 9.5, "RPBE": 9.0}, "spread_in_decades": 0.6}, {"celsius": 1000, "log10_per_second": {"r²SCAN+rVV10": 10.4, "HSE06-D3(BJ)": 9.9, "rev-vdW-DF2": 10.0, "RPBE": 9.6}, "spread_in_decades": 0.5}]}, {"of": "Backwards from the path's end over saddle 1.", "rates": [{"celsius": 400, "log10_per_second": {"r²SCAN+rVV10": 8.0, "HSE06-D3(BJ)": 6.9, "rev-vdW-DF2": 7.2, "RPBE": 7.6}, "spread_in_decades": 1.1}, {"celsius": 600, "log10_per_second": {"r²SCAN+rVV10": 9.3, "HSE06-D3(BJ)": 8.5, "rev-vdW-DF2": 8.7, "RPBE": 9.0}, "spread_in_decades": 0.8}, {"celsius": 800, "log10_per_second": {"r²SCAN+rVV10": 10.1, "HSE06-D3(BJ)": 9.5, "rev-vdW-DF2": 9.6, "RPBE": 9.9}, "spread_in_decades": 0.6}, {"celsius": 1000, "log10_per_second": {"r²SCAN+rVV10": 10.7, "HSE06-D3(BJ)": 10.2, "rev-vdW-DF2": 10.3, "RPBE": 10.5}, "spread_in_decades": 0.5}]}]}, "notes": ["Where two minima follow each other on the path, the saddle between them wasn't located. They can differ in conformation or in bonding.", "HSE06-D3(BJ)'s values are less sure, since the program warned of the surface before the step, saddle 1, saddle 2 and the path's end (dispersion reference change, changed order).", "rev-vdW-DF2's values are less sure, since the program warned of saddle 1 (changed order).", "RPBE's values are less sure, since the program warned of saddle 1 (changed order)."], "states": {"about": "All of these are r²SCAN+rVV10's, unless a key names another method. An atom's number is its place in the cell, and a bonded neighbour is any atom within about 1.3 times the sum of the covalent radii, which at a saddle can be a mere contact. Energies count from the surface before the step, with any arriving gas far away. An imaginary wavenumber is from DFT's curvature along a direction that the optimiser's model gave, so its size is a lower limit. Stiff vibrations are the harmonic ones above 1300 cm⁻¹, of the atoms around the reacting bonds alone. Bader's charges are left out where their basins were doubtful, and on a slab with covalent bonds between like atoms, where their signs can mislead. Löwdin's are on another scale, and are too positive by the electrons that their orbitals miss, as their mean shows. Atoms' moments are Hirshfeld's. A slab's gap and edges are those of the whole thin slab at its k-points, surface states and underside included, so they aren't the material's own. Those points omit Γ, so they can overstate even the slab's gap, and serve only to compare states. The dipole is the whole cell's, and is positive where its positive end is on top.", "in_order": [{"state": "the surface before the step", "is": "a minimum", "energy_eV": 0.0, "lengths_Å": {"H147–Si10": 3.84, "Ge146–P7": 4.48, "Ge146–H147": 1.53}, "stiff_vibrations_per_cm": [2106, 2132, 2148], "bonded_neighbours_Å": {"P7": "Si23 2.31, Si8 2.31, Si19 2.32", "Si10": "Si22 2.33, Si26 2.33, Si9 2.34", "Ge146": "H148 1.52, H149 1.53, H147 1.53, Si11 2.37", "H147": "Ge146 1.53"}, "loewdin_charges_e": {"P7": -0.17, "Si10": 0.24, "Ge146": 0.27, "H147": -0.04, "mean of all atoms": 0.04}, "moments_muB": {"cell": 1.0, "Si8": 0.57}, "gap_eV": {"r²SCAN+rVV10": 0.61, "HSE06-D3(BJ)": 0.98}, "band_edges_from_the_vacuum_eV": {"r²SCAN+rVV10": {"highest_filled": -5.26, "lowest_empty": -4.65}, "HSE06-D3(BJ)": {"highest_filled": -5.42, "lowest_empty": -4.44}}, "dipole_e_Å": -0.24}, {"state": "the path's start", "is": "a minimum", "energy_eV": 0.13, "lengths_Å": {"H147–Si10": 3.55, "Ge146–P7": 4.48, "Ge146–H147": 1.53}}, {"state": "saddle 1", "is": "a saddle", "energy_eV": 0.62, "lengths_Å": {"H147–Si10": 1.68, "Ge146–P7": 4.54, "Ge146–H147": 1.97}, "angles_deg": {"Ge146–H147–Si10": 155, "H147–Ge146–P7": 105}, "imaginary_wavenumber_per_cm": 778, "stiff_vibrations_per_cm": [2070, 2105], "bonded_neighbours_Å": {"P7": "Si8 2.31, Si23 2.31, Si19 2.32", "Si10": "H147 1.68, Si26 2.35, Si22 2.35, Si9 2.43", "Ge146": "H148 1.53, H149 1.54, H147 1.97, Si11 2.40", "H147": "Si10 1.68, Ge146 1.97"}, "loewdin_charges_e": {"P7": -0.17, "Si10": 0.13, "Ge146": 0.23, "H147": -0.06, "mean of all atoms": 0.04}, "moments_muB": {"cell": 3.0, "Si9": 0.61, "Si8": 0.57, "Ge146": 0.33, "Si10": 0.27}, "gap_eV": {"r²SCAN+rVV10": 0.56, "HSE06-D3(BJ)": 0.84}, "dipole_e_Å": -0.16}, {"state": "intermediate 1", "is": "a minimum", "energy_eV": 0.26, "lengths_Å": {"H147–Si10": 1.49, "Ge146–P7": 4.47, "Ge146–H147": 3.67}}, {"state": "intermediate 2", "is": "a minimum", "energy_eV": 0.27, "lengths_Å": {"H147–Si10": 1.49, "Ge146–P7": 4.29, "Ge146–H147": 3.87}}, {"state": "saddle 2", "is": "a saddle", "energy_eV": 0.48, "lengths_Å": {"H147–Si10": 1.49, "Ge146–P7": 2.9, "Ge146–H147": 4.41}, "angles_deg": {"Ge146–H147–Si10": 113, "H147–Ge146–P7": 111}, "imaginary_wavenumber_per_cm": 91, "stiff_vibrations_per_cm": [2033, 2081, 2161], "bonded_neighbours_Å": {"P7": "Si23 2.32, Si8 2.32, Si19 2.39, Ge146 2.90", "Si10": "H147 1.49, Si26 2.36, Si22 2.36, Si9 2.40", "Ge146": "H149 1.54, H148 1.54, Si11 2.36, P7 2.90", "H147": "Si10 1.49"}, "loewdin_charges_e": {"P7": -0.1, "Si10": 0.16, "Ge146": 0.21, "H147": -0.04, "mean of all atoms": 0.04}, "moments_muB": {"cell": 3.0, "Si8": 0.59, "Si9": 0.57, "Ge146": 0.35, "P7": 0.15}, "gap_eV": {"r²SCAN+rVV10": 0.2, "HSE06-D3(BJ)": 0.42}, "dipole_e_Å": -0.15}, {"state": "the path's end", "is": "a minimum", "energy_eV": -0.21, "lengths_Å": {"H147–Si10": 1.49, "Ge146–P7": 2.42, "Ge146–H147": 4.46}, "stiff_vibrations_per_cm": [2066, 2099, 2156], "bonded_neighbours_Å": {"P7": "Si23 2.30, Si19 2.40, Si8 2.41, Ge146 2.42", "Si10": "H147 1.49, Si26 2.36, Si22 2.36, Si9 2.40", "Ge146": "H148 1.53, H149 1.53, P7 2.42, Si11 2.46", "H147": "Si10 1.49"}, "loewdin_charges_e": {"P7": -0.01, "Si10": 0.16, "Ge146": 0.31, "H147": -0.04, "mean of all atoms": 0.04}, "moments_muB": {"cell": 1.0, "Si9": 0.57}, "gap_eV": {"r²SCAN+rVV10": 0.71, "HSE06-D3(BJ)": 1.07}, "dipole_e_Å": -0.1}]}, "structures": {"about": "Positions in Å of the reacting groups and the atoms that hold them, with the vacuum along +z. The slab is periodic in its plane, so two bonded atoms may be printed a cell apart. The minima and saddles are r²SCAN+rVV10's.", "the path's start": "P7 8.31 3.84 15.04; Si8 10.61 3.86 14.88; Si9 0.84 7.69 14.89; Si10 3.14 7.69 14.80; Si11 8.41 7.63 14.99; Si19 7.85 1.95 13.78; Si22 3.74 5.66 13.81; Si23 7.84 5.69 13.73; Si26 3.74 9.72 13.80; Ge146 7.43 7.69 17.16; H147 5.91 7.62 17.01; H148 7.91 6.52 18.01; H149 7.80 9.00 17.85", "saddle 1": "P7 8.29 3.85 15.02; Si8 10.59 3.85 14.87; Si9 0.94 7.69 14.99; Si10 3.37 7.69 14.91; Si11 8.23 7.62 14.98; Si19 7.84 1.95 13.78; Si22 3.76 5.68 13.76; Si23 7.82 5.68 13.69; Si26 3.75 9.69 13.75; Ge146 6.49 7.69 16.63; H147 4.62 7.68 16.04; H148 6.44 6.50 17.59; H149 6.48 9.00 17.45", "saddle 2": "P7 8.33 3.96 15.03; Si8 10.64 3.89 14.89; Si9 0.82 7.69 14.94; Si10 3.22 7.69 14.97; Si11 8.44 7.56 14.99; Si19 7.84 1.95 13.81; Si22 3.75 5.71 13.80; Si23 7.87 5.72 13.61; Si26 3.72 9.67 13.80; Ge146 7.83 6.19 16.81; H147 3.70 7.69 16.39; H148 8.38 6.41 18.23; H149 6.31 5.94 16.89", "the path's end": "P7 8.46 4.04 14.84; Si8 10.83 3.93 15.27; Si9 0.82 7.68 14.95; Si10 3.22 7.69 14.97; Si11 8.46 7.44 14.94; Si19 7.82 1.95 13.86; Si22 3.76 5.70 13.80; Si23 7.91 5.74 13.41; Si26 3.72 9.67 13.80; Ge146 7.68 5.66 16.46; H147 3.71 7.69 16.38; H148 8.26 5.43 17.86; H149 6.15 5.54 16.48"}, "notes_on_the_results": {"doubts": ["In at least one state a bare dimer is flat, with opposed spins, where the clean face's are buckled. ", "The program warned of the lowest product in HSE06-D3(BJ) (dispersion reference change).", "The total spin changes between the path's start and saddle 1. The crossing between the spin states wasn't calculated, and may lie higher or slow the step.", "The total spin changes between saddle 1 and intermediate 1. The crossing between the spin states wasn't calculated, and may lie higher or slow the step.", "The total spin changes between intermediate 2 and saddle 2. The crossing between the spin states wasn't calculated, and may lie higher or slow the step.", "The total spin changes between saddle 2 and the path's end. The crossing between the spin states wasn't calculated, and may lie higher or slow the step.", "The single point of saddle 1 has a force of 0.12 eV/Å, where the run that made its structure had 0.02.", "The program warned of the electronic state or energy of intermediate 2 (changed order)."]}, "run_times": ["relaxations with the learned potential PET-MAD and D3(BJ) (149 atoms): 105 s on 8 vCPUs (AMD EPYC).", "r²SCAN+rVV10 relaxation in our DFT code, with the learned potential PET-MAD choosing the steps, 10 runs (149 to 151 atoms): 201 to 1,851 s each on 16 vCPUs (AMD EPYC, Intel Xeon).", "r²SCAN+rVV10 single point in our DFT code, with a search for lower electronic states, 15 runs (149 atoms): 116 to 546 s each on 16 vCPUs (AMD EPYC, Intel Xeon).", "search for the step's paths with the learned potential PET-MAD and D3(BJ) (149 atoms): 4,056 s on 16 vCPUs (AMD EPYC).", "r²SCAN+rVV10 search for saddles and their ends in our DFT code, with the learned potential PET-MAD choosing the steps (149 atoms): 12,284 s on 16 vCPUs (AMD EPYC).", "rev-vdW-DF2 single point in our DFT code, with a search for lower electronic states, 2 runs (149 atoms): 110 to 139 s each on 16 vCPUs (AMD EPYC).", "RPBE single point in our DFT code, with a search for lower electronic states, 2 runs (149 atoms): 111 to 117 s each on 16 vCPUs (AMD EPYC, Intel Xeon).", "HSE06-D3(BJ) single point in our DFT code, with a search for lower electronic states (149 atoms): 46 s on one H200.", "rev-vdW-DF2 single points on 3 structures in our DFT code, with a search for lower electronic states (149 atoms): 642 s on 16 vCPUs (AMD EPYC).", "RPBE single points on 3 structures in our DFT code, with a search for lower electronic states (149 atoms): 785 s on 16 vCPUs (Intel Xeon).", "HSE06-D3(BJ) single points on 3 structures in our DFT code, with a search for lower electronic states (149 atoms): 98 s on one H100.", "r²SCAN+rVV10 force constants by finite differences in our DFT code, 4 runs (149 atoms): 2,365 to 2,898 s each on 16 vCPUs (AMD EPYC, Intel Xeon).", "search for the lowest product with the learned potential PET-MAD and D3(BJ) (149 atoms): 433 s on 16 vCPUs (AMD EPYC).", "HSE06-D3(BJ) single point in our DFT code, with a search for lower electronic states (149 atoms): 600 s on 16 vCPUs (AMD EPYC)."]}